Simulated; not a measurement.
{"formula": "Nb2RhCu", "space_group": "P4/mmm", "property": "Bader charges", "method": {"name": "r²SCAN, with Bader's analysis of the density", "program": "our DFT code", "known_error": "In our tests on over 100 crystals, our DFT code's and VASP's mean charges of an element differed by 0.01 e in the median, and by about 0.3 e at most, in perchlorates, where our DFT code's match a calculation with all the electrons."}, "notes": ["A Bader charge is not an oxidation state: in a salt it's usually smaller, and in an alloy it also counts how the atoms share the space.", "Our own script averages the atoms' charges, and gives any maximum of the density on a bond between two like atoms of a non-metal or metalloid to those atoms.", "Electrons between the atoms, as in an electride, count as an atom's unless the density has a maximum there."], "values": {"mean_charges_e": {"Nb": 0.83, "Rh": -1.13, "Cu": -0.53}, "mean_basin_volumes_Å3": {"Nb": 14.3, "Rh": 18.4, "Cu": 13.6}}, "structure": {"cell": {"a": 3.909, "c": 3.966}, "sites": [["Nb", "2e", 0, 0.5, 0.5], ["Rh", "1a", 0, 0, 0], ["Cu", "1c", 0.5, 0.5, 0]], "relaxed_in": "r²SCAN", "starting_structure": "a calculated one from the Alexandria database"}, "ground_state": {"method": "r²SCAN", "program": "our DFT code", "energy_above_hull_meV_per_atom": 66, "magnetic_order": "none"}, "run_times": {"this_property": ["Our DFT code, r²SCAN single point with Bader charges (4 atoms, 3,528 k-points): 23 s on 4 vCPUs (Intel Xeon)."]}}